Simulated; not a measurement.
{"property": "XPS core-level shifts at a defect", "host": "monoclinic HfO₂", "formula": "HfO2", "space_group": "P2_1/c", "defect": "Sr on a site of Hf next to an interstitial H", "symbol": "Sr_Hf–H_i(-1)", "charge": -1, "series": ["Core-level shifts of Sr in monoclinic HfO₂", "Core-level shifts of the host's atoms around a guest on a site of Hf next to an interstitial H in monoclinic HfO₂"], "method": "Every value is calculated by DFT, and not measured, in the plane-wave PAW program VASP 6.6.1. The cell has 144 sites, on a lattice from r²SCAN in our DFT code, with one mean-value k-point, a cutoff of 410 eV and the PAW files H, Hf_sv_GW, O and Sr_sv. The start is the lowest state of this charge in an earlier search of many sites, shapes and spins, in r²SCAN and HSE06. Its relaxation is in the meta-GGA r²SCAN, as a closed shell. That state's bonds, charges and core levels are used to choose at most three atoms, within 5.5 Å of the defect. On that structure, r²SCAN, the screened hybrid HSE06 and the GGA PBEsol give each one's binding energy as the difference of two total energies (ΔSCF), without and with a whole core hole. Its electron leaves the cell, the valence electrons relax, and the atoms and the other core electrons are held. The hole has no spin, and there is no spin–orbit coupling. Such an energy holds a constant of the PAW file, so only its shift is given, from a reference in the same supercell. Our own code aligns each cell with the perfect one by its far atoms' core levels, and takes out the potential of a charged defect's images, as Kumagai and Oba's point charges (Phys. Rev. B 89, 195205) in the crystal's calculated static permittivity. Bader charges are from critic2, with the smooth valence density summed in the whole density's basins, so they can differ from all-electron ones. The warm-ups start from neutral atoms' density, which in a charged cell draws a harmless warning from VASP's mixer (BRMIX).", "definitions": "A positive shift is to a higher binding energy. It's that between two peaks of one sample, with one Fermi level, in the limit of few defects. A defect that moves the Fermi level also moves all the peaks together, which isn't counted. A charged defect's own potential is counted, with no screening by free carriers or by a nearby defect of the other sign. The initial-state part is from the Kohn–Sham core level in the ground state, and the screening part is the rest, which is negative where the electrons screen the hole better than at the reference. The final state is the one that an SCF with a closed shell reached, and there are no satellites, widths or intensities. Few atoms lie beside a dilute defect, so a shift doesn't show that its peak could be seen. A small v is a vacancy.", "lab_check": "This method missed its lab check, whose mark was a mean miss of 25%. On 36 shifts of a host's atom with one or two known bonds changed, r²SCAN's mean miss was 0.63 eV, or 56% of the measured shifts' mean size (59% in HSE06 and 52% in PBEsol). Of the 34 that were measured at 0.3 eV or more, it gave 33 the right sign and 1 almost no shift, but it gave the smaller shift of Si–H in silicon the wrong sign. All are lines of O, C, Si, Ge or As, so no metal's line was checked, and none was measured at a lone defect in a bulk crystal. They are of the same bond at a surface, at an interface or in a film, where its strain, screening and charge differ. Our shift was too large in 13 of the 14 where our defect was charged (mostly O–H), and too small in 15 of the 22 where it was neutral. On 6 shifts between two forms of a guest, mostly in heavily doped or implanted samples, r²SCAN's mean miss was 2.55 eV (89%), with every sign right. Most of that miss is from two shifts in SiO₂ between forms of opposite charge, which it made about 2.5 times too large.", "known_error": "In our tests in r²SCAN, a cell about twice as large moved 35 shifts at 16 charged defects by a mean 0.02 eV (1.5% of their mean size) and at most 0.08, and 12 shifts at 6 neutral ones by a mean 0.04 eV (6%) and at most 0.15, at a deep defect in silicon. A cutoff of 600 eV with harder PAW files for the light elements moved 20 shifts by a mean 0.01 eV (0.7%). Like atoms' core levels in the perfect cells differ by up to 0.04 eV, and mostly by under 0.01, so a shift of under 0.1 eV means little. Searching 61 defects again, with three times the random moves, found a lower state at 7 of their 183 stable charges (4%).", "notes": ["H has no core level.", "In our tests on a few gas molecules, this PAW file for Hf, with its frozen core, made Hf 4f shifts from the HfO₂ molecule's line about 0.3 eV (19%) larger than all-electron ΔSCF's in PySCF."], "lines": [{"line": "Sr 3d", "atom": "Sr1", "which": "the defect's own Sr", "neighbours_in_r²SCAN": "7 O at 2.27 to 2.46 Å and 1 H at 2.76 Å", "Bader_charge_in_r²SCAN_e": 1.58, "against": "the line of Sr_Hf(-2) in the same crystal", "shift_eV": {"r²SCAN": 0.41, "HSE06": 0.42, "PBEsol": 0.38}, "agreement_between_methods": "The three methods agree on the sign. They span 0.04 eV, or 10% of their mean size.", "parts_in_r²SCAN_eV": {"initial_state": 0.38, "screening": 0.03}, "alignment_and_images_included_in_r²SCAN_eV": 0.2, "reference_sites_in_r²SCAN": [{"neighbours": "7 O at 2.27 to 2.46 Å", "Bader_charge_e": 1.57}]}, {"line": "O 1s", "atom": "O3", "which": "an O that is bonded to H, and is on or near a site of its own, 1.0 Å from the nearest part of the defect", "neighbours_in_r²SCAN": "1 H at 0.97 Å, 2 Hf at 2.10 to 2.20 Å, 1 Sr at 2.35 Å and 1 O at 2.54 Å", "Bader_charge_in_r²SCAN_e": -1.34, "against": "the line of O on the same kind of site in the perfect crystal", "shift_eV": {"r²SCAN": 1.7, "HSE06": 1.72, "PBEsol": 1.54}, "shift_from_the_mean_line_of_all_its_sites_eV": {"r²SCAN": 1.45, "HSE06": 1.46, "PBEsol": 1.3}, "agreement_between_methods": "The three methods agree on the sign. They span 0.18 eV, or 11% of their mean size.", "parts_in_r²SCAN_eV": {"initial_state": 0.9, "screening": 0.8}, "alignment_and_images_included_in_r²SCAN_eV": -0.21, "reference_sites_in_r²SCAN": [{"share": 0.5, "neighbours": "4 Hf at 2.14 to 2.25 Å", "Bader_charge_e": -1.35, "shift_from_the_mean_eV": 0.24}, {"is_this_atom's": true, "share": 0.5, "neighbours": "3 Hf at 2.04 to 2.14 Å", "Bader_charge_e": -1.29, "shift_from_the_mean_eV": -0.24}]}, {"line": "Hf 4f", "atom": "Hf8", "which": "the Hf whose bonds the defect changes most, or one of several such, which is on or near a site of its own, 2.4 Å from the nearest part of the defect", "neighbours_in_r²SCAN": "7 O at 2.08 to 2.18 Å and 1 H at 2.36 Å", "Bader_charge_in_r²SCAN_e": 2.63, "against": "the line of Hf in the perfect crystal", "shift_eV": {"r²SCAN": 0.0, "HSE06": 0.01, "PBEsol": -0.01}, "agreement_between_methods": "The three methods agree that it's within 0.1 eV of zero. They span 0.02 eV.", "parts_in_r²SCAN_eV": {"initial_state": 0.0, "screening": 0.0}, "alignment_and_images_included_in_r²SCAN_eV": -0.2, "reference_sites_in_r²SCAN": [{"neighbours": "7 O at 2.04 to 2.25 Å", "Bader_charge_e": 2.65}]}], "structure_in_r²SCAN": {"shape": "One Sr lies on a 7-fold site of Hf, with 7 O at 2.27 to 2.46 Å and 1 H at 2.76 Å. One H lies between the sites, with 1 O at 0.97 Å. Those two atoms are 2.76 Å apart.", "largest_force_eV_per_Å": 0.03, "triplet_above_the_closed_shell_at_this_structure_and_k_point_eV": 4.7, "nearest_and_most_shifted_atoms": {"columns": "atom, x, y and z (Å from the defect's middle), Bader charge (e), and initial-state shift (eV; Hf 4f, O 1s and Sr 3d) from its own site in the perfect crystal, or for one of the defect's own atoms from its reference", "rows": ["Sr1 -0.371 1.328 0.038 +1.58 +0.38", "H2 0.371 -1.328 -0.038 +0.64 –", "O3 0.788 -0.622 -0.564 -1.34 +0.90", "O4 1.392 -2.922 0.333 -1.32 -0.05", "O5 -0.985 -2.539 -1.350 -1.36 -0.13", "O6 1.668 2.255 0.385 -1.29 -0.77", "O7 -1.158 2.838 -1.520 -1.34 -0.62", "Hf8 2.701 -1.461 -0.374 +2.63 +0.00", "O9 -1.611 2.900 1.338 -1.33 -0.51", "O10 0.448 0.504 2.165 -1.28 -0.68", "O11 -1.374 -2.451 1.253 -1.37 -0.22", "O12 -2.076 -0.019 1.171 -1.35 -0.69", "O13 -1.551 0.049 -1.703 -1.35 -0.57", "Hf14 0.055 -1.012 -2.606 +2.64 -0.07", "Hf15 -0.356 -4.022 0.067 +2.64 -0.14", "O16 1.855 -2.049 -2.298 -1.31 -0.23", "O17 3.853 2.756 1.301 -1.35 -0.51"]}, "references": {"Sr_Hf(-2)": "One Sr lies on a 7-fold site of Hf, with 7 O at 2.27 to 2.46 Å."}, "primitive_cell_Å": ["5.1136 0.0000 -0.0068", "0.0000 5.1816 0.0000", "-0.8647 0.0000 5.2237"], "supercell_matrix": [[-1, 2, -1], [1, 2, 1], [2, -1, -1]], "nearest_image_Å": 12.4}, "run_times": ["r²SCAN relaxation in VASP, with core levels and a triplet's single point, 2 runs (144 to 145 atoms): 1,126 to 1,159 s each on 16 vCPUs (AMD EPYC).", "r²SCAN relaxation of the perfect cell in VASP, with core levels and Bader charges (144 atoms): 341 s on 16 vCPUs (AMD EPYC).", "r²SCAN single point in VASP, and its Bader charges in critic2, 3 runs (144 to 145 atoms): 274 to 437 s each on 16 vCPUs (AMD EPYC).", "r²SCAN single points without a core hole and with each, in VASP, from a semilocal warm-up, 4 runs (144 to 145 atoms): 500 to 891 s each on 16 vCPUs (AMD EPYC, Intel Xeon).", "HSE06 single point without a core hole, in VASP, from a semilocal warm-up, 3 runs (144 to 145 atoms): 1,096 to 1,633 s each on 16 vCPUs (Intel Xeon).", "HSE06 single point with a core hole, in VASP, from a semilocal warm-up, 7 runs (144 to 145 atoms): 1,254 to 2,278 s each on 16 vCPUs (AMD EPYC, Intel Xeon).", "PBEsol single points without a core hole and with each, in VASP, from a semilocal warm-up, 4 runs (144 to 145 atoms): 265 to 823 s each on 16 vCPUs (AMD EPYC).", "PBEsol single point without a core hole, in VASP, from a semilocal warm-up (144 atoms): 222 s on 16 vCPUs (AMD EPYC)."]}